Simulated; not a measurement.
{"material": "TiAs", "space_group": "P6_3/mmc (194)", "method": "Plane-wave PAW DFT in our DFT code, on a perfect, fully ordered crystal, which may really be disordered, or stable only at another pressure or temperature. The main method, r²SCAN, relaxed it at 0 K within its space group, and searched its primitive cell for a lower electronic or magnetic state. Its Fermi surface is in r²SCAN, PBEsol, LAK (the meta-GGA of Lebeda, Aschebrock and Kümmel), HSE06 and r²SCAN with spin–orbit coupling, all from that structure and any moments, with no further search. Spin–orbit coupling is left out unless it's named. The interpolated bands were cut into sheets at a row of energies, for a thermal mean at 295 K, and Chambers's formula was summed over the electrons' semiclassical orbits on them, without magnetic breakdown. Except in any section on phonons, the scattering isn't calculated. Every state is assumed to have either the same mean free path λ or the same relaxation time, whose size then cancels from the weak-field Hall coefficient. In r²SCAN with spin–orbit coupling the sheets are the program's coarser ones, since the run with the usual ones failed. The Hall tensors for assumed scattering in r²SCAN with spin–orbit coupling, at 295 K, and any bands' parts of them, come instead from further runs, in which our own code summed the weak-field limit of Chambers's formula over the sheets' triangles, with no orbits. Those sheets were cut at the usual accuracy.", "definitions": "The Hall tensor R is that of E = (R B) × J, and is negative for electrons. Its mean is a third of its trace. The Hall density is 1/|eR|, from that mean, and counts the carriers only for a single round pocket. ρλ is the resistivity times an equal path, and its mean is that of the mean conductivity. The Hall mobility is the size of the mean R over the mean resistivity, so in an anisotropic metal it mixes directions. It's left out where the anisotropy is extreme, or puts it above the mobility for every choice of axes. The ballistic conductance is per area of the named plane. x lies along a, y in the plane of a and b, and z at right angles to both.", "tests": "Our tests, as shares of a Hall tensor's largest component (or of 0.5e-10 m³/C, if that is more), for assumed scattering: in the main method, finer meshes and sheets moved about 4,000 metals' tensors at 0 K by a median 0.3%, about one in 100 by over 10%, and the worst by 56%. Our own sum over the triangles stands in for the orbits where the usual sheets failed, where ρλ differs over tenfold between directions, or where the tensors at 0 and 295 K lie very far apart. In PBEsol, VASP with BoltzTraP2 repeated 131 cells of up to 8 atoms within a median 2.5% for equal paths and 5% for equal times, though a tenth were over about 20% off, and the worst 73%. The finer settings moved the mean transverse magnetoresistance at 100 T nm by a median 0.3% of itself and up to 20%, where it's over 0.001%. HSE06's k-mesh is twice as coarse as the others', and neither it nor the phonons' meshes were tested.", "lab_check": "Our Hall coefficients missed their lab check, which was fixed beforehand for equal paths. In 15 nonmagnetic compounds at room temperature, two of them silicides and none an aluminide, the main method's differed from the measured ones by a median 59%, with one sign wrong, and 5 of 14 elements' signs were wrong too. For equal times the compounds' differed by 57%, with no sign wrong. With the phonons' own scattering they differed by 39%, with no sign wrong, in the 14 that gave a value. Most of the measurements are of films or were read off figures, and three doubtful ones were left out. Other studies of three of our worst misses, which we looked for only afterwards, differ from those used by up to tenfold and lie nearer to ours, so these figures may overstate our errors up to twofold.", "series": ["The As–Ti system: Hall coefficients", "Crystals in P6_3/mmc with 2+2 As and 4 X in the primitive cell: Hall coefficients"], "doubts": ["Some of these results are doubtful; see the notes after them."], "with_the_phonons'_scattering": "Its phonons weren't calculated, so its stability is unchecked too.", "Hall_coefficient_at_295_K_for_assumed_scattering_1e-10_m3_C": {"r²SCAN": {"equal_mean_free_paths": {"field along a": -1.6, "field along c": -3.02, "mean": -2.08}, "equal_relaxation_times": {"field along a": -1.04, "field along c": -1.75, "mean": -1.28}}, "PBEsol": {"equal_mean_free_paths": {"field along a": -1.24, "field along c": -4.57, "mean": -2.35}, "equal_relaxation_times": {"field along a": -1.15, "field along c": -2.92, "mean": -1.74}}, "LAK": {"equal_mean_free_paths": {"field along a": -1.08, "field along c": -3.52, "mean": -1.89}, "equal_relaxation_times": {"field along a": -0.292, "field along c": -1.84, "mean": -0.807}}, "HSE06": {"equal_mean_free_paths": {"field along a": -1.64, "field along c": -4.94, "mean": -2.74}, "equal_relaxation_times": {"field along a": -0.198, "field along c": -2.98, "mean": -1.12}}, "r²SCAN with spin–orbit coupling": {"equal_mean_free_paths": {"field along a": -1.93, "field along c": -2.94, "mean": -2.27}, "equal_relaxation_times": {"field along a": -1.25, "field along c": -1.43, "mean": -1.31}}}, "its_mean_for_equal_paths": {"sign": "All 5 methods with a value have it negative, though they share that assumption.", "range_across_methods_1e-10_m3_C": 0.85, "as_percent_of_their_mean_size": 38.0}, "from_that_mean": {"r²SCAN": {"sign": "as of electrons", "Hall_density_1e22_per_cm3": 3.01, "Hall_density_per_atom": 0.519, "Hall_mobility_for_each_nm_of_path_cm2_V_s": 0.875}, "PBEsol": {"sign": "as of electrons", "Hall_density_1e22_per_cm3": 2.65, "Hall_density_per_atom": 0.458, "Hall_mobility_for_each_nm_of_path_cm2_V_s": 0.954}, "LAK": {"sign": "as of electrons", "Hall_density_1e22_per_cm3": 3.3, "Hall_density_per_atom": 0.57, "Hall_mobility_for_each_nm_of_path_cm2_V_s": 0.789}, "HSE06": {"sign": "as of electrons", "Hall_density_1e22_per_cm3": 2.28, "Hall_density_per_atom": 0.394, "Hall_mobility_for_each_nm_of_path_cm2_V_s": 1.07}, "r²SCAN with spin–orbit coupling": {"sign": "as of electrons", "Hall_density_1e22_per_cm3": 2.75, "Hall_density_per_atom": 0.476, "Hall_mobility_for_each_nm_of_path_cm2_V_s": 0.945}}, "by_band_in_r²SCAN_for_equal_paths": {"about": "The bands near the Fermi level, upwards in energy, but for those with next to no part. Two that a screw axis sticks together on a face of the zone count as one.", "bands": [{"percent_of_the_conductivity": 45.1, "part_of_the_mean_Hall_coefficient_1e-10_m3_C": 7.21}, {"percent_of_the_conductivity": 54.9, "part_of_the_mean_Hall_coefficient_1e-10_m3_C": -9.28}]}, "magnetoresistance": {"about": "The rise of the resistivity in a field, in % and to no finer than 0.001, for equal paths. It depends only on the field times the path. A mean is over fields and currents along x, y and z. These values have no lab check.", "transverse_mean": {"r²SCAN": {"100 T nm": 2.7, "1000 T nm": 62.0}, "PBEsol": {"100 T nm": 3.0, "1000 T nm": 66.0}, "LAK": {"100 T nm": 2.7, "1000 T nm": 61.0}, "HSE06": {"100 T nm": 3.0, "1000 T nm": 68.0}, "r²SCAN with spin–orbit coupling": {"100 T nm": 2.8, "1000 T nm": 67.0}}, "longitudinal_mean": {"r²SCAN": {"100 T nm": 1.5, "1000 T nm": 21.0}, "PBEsol": {"100 T nm": 1.7, "1000 T nm": 22.0}, "LAK": {"100 T nm": 1.5, "1000 T nm": 21.0}, "HSE06": {"100 T nm": 1.6, "1000 T nm": 23.0}, "r²SCAN with spin–orbit coupling": {"100 T nm": 1.3, "1000 T nm": 18.0}}, "in_r²SCAN_at_100_T_nm": {"field along x": {"current along x": 1.5, "current along y": 2.9, "current along z": 2.5}, "field along y": {"current along x": 2.9, "current along y": 1.4, "current along z": 2.5}, "field along z": {"current along x": 2.8, "current along y": 2.8, "current along z": 1.5}}}, "Fermi_surface": {"r²SCAN": {"rho_lambda_1e-16_ohm_m2": {"along a": 20.9, "along c": 32.4, "mean": 23.7}, "mean_speed_1e5_m_s": 3.25, "ballistic_conductance_1e15_S_m2": {"(0001)": 0.254, "(10-10)": 0.334, "(11-20)": 0.343, "(10-11)": 0.331}}, "PBEsol": {"rho_lambda_1e-16_ohm_m2": {"along a": 22.1, "along c": 32.1, "mean": 24.6}, "mean_speed_1e5_m_s": 3.17, "ballistic_conductance_1e15_S_m2": {"(0001)": 0.251, "(10-10)": 0.32, "(11-20)": 0.326, "(10-11)": 0.317}}, "LAK": {"rho_lambda_1e-16_ohm_m2": {"along a": 21.1, "along c": 32.9, "mean": 24.0}, "mean_speed_1e5_m_s": 3.4, "ballistic_conductance_1e15_S_m2": {"(0001)": 0.25, "(10-10)": 0.331, "(11-20)": 0.34, "(10-11)": 0.328}}, "HSE06": {"rho_lambda_1e-16_ohm_m2": {"along a": 23.0, "along c": 33.1, "mean": 25.6}, "mean_speed_1e5_m_s": 4.07, "ballistic_conductance_1e15_S_m2": {"(0001)": 0.243, "(10-10)": 0.306, "(11-20)": 0.315, "(10-11)": 0.304}}, "r²SCAN with spin–orbit coupling": {"rho_lambda_1e-16_ohm_m2": {"along a": 21.2, "along c": 32.8, "mean": 24.0}, "mean_speed_1e5_m_s": 3.22, "ballistic_conductance_1e15_S_m2": {"(0001)": 0.249, "(10-10)": 0.33, "(11-20)": 0.339, "(10-11)": 0.327}}}, "at_0_K": {"Hall_coefficient_1e-10_m3_C": {"r²SCAN": {"equal_mean_free_paths": {"field along a": -1.32, "field along c": -3.77, "mean": -2.14}, "equal_relaxation_times": {"field along a": -1.51, "field along c": -2.29, "mean": -1.77}}}, "largest_change_of_a_component_with_finer_meshes_and_sheets_in_r²SCAN": {"equal_mean_free_paths": {"1e-10_m3_C": 0.009, "percent_of_the_largest_component": 0.2}, "equal_relaxation_times": {"1e-10_m3_C": 0.01, "percent_of_the_largest_component": 0.4}}}, "copper_calculated_likewise": {"Hall_coefficient_at_295_K_1e-10_m3_C": {"with_the_phonons'_scattering": {"r²SCAN": -0.399, "PBEsol": -0.389, "RPBE": -0.477}, "equal_mean_free_paths": {"r²SCAN": -0.357, "PBEsol": -0.358, "LAK": -0.35, "HSE06": -0.375}, "equal_relaxation_times": {"r²SCAN": -0.452, "PBEsol": -0.453, "LAK": -0.444, "HSE06": -0.472}}, "transverse_magnetoresistance_at_100_T_nm_percent": {"r²SCAN": 0.027, "PBEsol": 0.027, "LAK": 0.027, "HSE06": 0.028}}, "structure_in_r²SCAN": {"conventional_cell": {"lengths_A": [3.6409, 3.6409, 12.0356], "angles_deg": [90.0, 90.0, 120.0]}, "primitive_vectors_A": [[3.6409, 0.0, 0.0], [-1.8205, 3.1531, 0.0], [0.0, 0.0, 12.0356]], "fractional_sites": [["Ti", 0.3333, 0.6667, 0.6175], ["Ti", 0.6667, 0.3333, 0.1175], ["Ti", 0.6667, 0.3333, 0.3825], ["Ti", 0.3333, 0.6667, 0.8825], ["As", 0.0, 0.0, 0.0], ["As", 0.0, 0.0, 0.5], ["As", 0.3333, 0.6667, 0.25], ["As", 0.6667, 0.3333, 0.75]]}, "notes_on_the_results": {"doubts": ["In HSE06 the program warned of a possible lower state, with a gap or unpaired spins, though true metals can get that warning too. None was searched for.", "In r²SCAN its bands' parts of the mean Hall coefficient for equal paths nearly cancel, so unequal scattering could change even its sign."]}, "run_times": ["r²SCAN relaxation of the crystal, with a search for lower electronic states, in our DFT code (8 atoms): 56 s on 32 vCPUs (AMD EPYC).", "r²SCAN Fermi sheets at 295 K, with their orbits in a magnetic field, in our DFT code (8 atoms): 360 s on 16 vCPUs (Intel Xeon).", "r²SCAN Fermi sheets at 0 K, with their orbits in a magnetic field, in our DFT code, 2 runs (8 atoms): 20 to 42 s each on 16 vCPUs (AMD EPYC, Intel Xeon).", "PBEsol Fermi sheets at 295 K, with their orbits in a magnetic field, in our DFT code (8 atoms): 234 s on 16 vCPUs (Intel Xeon).", "LAK Fermi sheets at 295 K, with their orbits in a magnetic field, in our DFT code (8 atoms): 273 s on 16 vCPUs (Intel Xeon).", "HSE06 Fermi sheets at 295 K, with their orbits in a magnetic field, in our DFT code (8 atoms): 373 s on 16 vCPUs (Intel Xeon).", "r²SCAN with spin–orbit coupling Fermi sheets at 295 K, with their orbits in a magnetic field, in our DFT code, in which at least one calculation stopped for want of memory: 97 s on 16 vCPUs (AMD EPYC).", "r²SCAN with spin–orbit coupling Fermi sheets at 295 K, with their orbits in a magnetic field, in our DFT code (8 atoms): 47 s on 16 vCPUs (AMD EPYC).", "r²SCAN with spin–orbit coupling Fermi sheets at 295 K, for the sum over their triangles, in our DFT code, 2 runs (8 atoms): 63 to 212 s each on 16 vCPUs (Intel Xeon)."]}